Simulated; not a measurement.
{"formula": "Fe2AsP", "space_group": "Pmc2_1", "property": "altermagnetism and spin splitting", "method": {"name": "r²SCAN", "program": "The DFT code and BoltzTraP2 26.3.1", "known_error": "Its classing of a given order agreed with a second analysis for all 137 antiferromagnets in our tests, and r²SCAN overstated the largest splitting by 40% in the one metal that we set against photoemission (Yang et al., arXiv:2405.12575)."}, "notes": ["The remaining notes are on the crystal's structure and ground state.", "r²SCAN puts the magnetic metals Cr, Fe and Co too low in energy beside many of their compounds, so one that has been made can seem unstable, most of all where that element is among its competing phases.", "r²SCAN can give a metal moments that are too large, or that the real one lacks, and can choose the wrong order."], "values": {"is_altermagnet": true, "largest_spin_moment_within_a_sphere_μB": 1.63, "wave_type": "d", "mean_splitting_in_the_top_1_eV_of_filled_states_eV": 0.018, "mean_splitting_in_the_bottom_1_eV_of_empty_states_eV": 0.026, "largest_splitting_in_those_filled_states_eV": 0.162, "largest_spin_polarisation_of_a_current_percent": null, "is_clearly_below_other_sorts_of_order": null, "best_other_order_less_best_altermagnet_meV_per_magnetic_atom": 39}, "structure": {"cell": {"a": 3.192, "b": 5.926, "c": 5.351}, "sites": [["Fe", "2a", 0, 0.0419, 0.0002], ["Fe", "2b", 0.5, 0.4442, 0], ["As", "2a", 0, 0.3214, 0.6936], ["P", "2b", 0.5, 0.1747, 0.2921]], "relaxed_in": "r²SCAN", "starting_structure": "a calculated one from the Materials Project"}, "ground_state": {"method": "r²SCAN", "program": "dft", "energy_above_hull_meV_per_atom": 50, "magnetic_order": "antiferromagnetic"}, "notes_on_the_results": {"notes": ["In the calculated order, spins are opposed in all of the Fe1–Fe1 pairs at 2.72 Å and in all of the Fe2–Fe2 pairs at 2.76 Å. An element's sites are numbered as they come in the structure. The real crystal's pattern can be another.", "It is an altermagnet, of d-wave type. No translation or inversion takes one spin's atoms to the other's, but a twofold screw rotation does. So the two spins' bands are split, with a sign that changes across two surfaces through Γ. Of the orders that were searched, the best that isn't an altermagnet lies 57 meV per Fe higher. That compares the best order of each sort on the structure and k-points of the search's rougher runs, and so leaves out what each gains by relaxing. An order that alternates from cell to cell is no altermagnet. For each of the 7 distinct ways to double the cell, the one that is most like this order was also run, with no atom moved from this order's own relaxed structure. The lowest of those, which alternates across the (010) planes, lies 39 meV per Fe higher. The energy that is given for the best other order counts the lowest of the doubled cells too.", "The splittings leave out spin–orbit coupling, and are between each band and the same band of the other spin at its k-point. A mean splitting is over a mesh of 1,009 k-points that is skewed to keep off the planes where symmetry allows no splitting. The largest splitting found in the top 1 eV of the filled states is 0.16 eV, between −1.03 and −0.87 eV from the Fermi level, at a point near k = (0.5, 0.27, 0.25). Bands are paired in order of energy, which understates a splitting where they cross. By BoltzTraP2, at 300 K and with one relaxation time for both spins, a current is polarised by 0% at most, which is less than the k-mesh resolves. Here k is in the reciprocal axes of the conventional cell."]}, "run_times": {"this_property": ["r²SCAN single point with band energies (8 atoms, 896 k-points, bands at 504 k-points, spin-polarised): 28 s on 16 vCPUs (AMD EPYC).", "BoltzTraP2, band interpolation and Boltzmann transport for one spin (8 atoms, 5 bands, 2,013 irreducible k-points): 36 s on 16 vCPUs (AMD EPYC).", "r²SCAN single point, 8 runs (spin-polarised): from 17 s to 34 s (both of those: 16 atoms, 192 k-points) on 16 vCPUs (AMD EPYC), summing to 3.1 min.", "Together these used 66 vCPU-minutes."]}}